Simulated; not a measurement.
{"step": "Hf(NH)Br4* + H* → Hf(NH)Br3* + HBr*", "face": "HfN(100)", "about": "Part of a network of reactions for the thermal atomic layer deposition of HfN on itself. The slab was cut from the crystal at rev-vdW-DF2's lattice (a = 4.529 Å), and is 6.9 Å thick, with its lowest 50% of atoms held and Hf and N outermost. In rev-vdW-DF2 it had the lowest surface energy of 6 endings with the film's own formula, of 6 low-index faces that aren't polar, each in its smallest cell. In rev-vdW-DF2's tests of this slab with Cl, CO and an adatom, a finer k-mesh than the energies' moved an energy of adsorption by up to 0.02 eV (1.1%), a wider cell (where the site was the same) by 0.01 eV (0.6%), and more held layers by 0.07 eV (3.0%), where the percentages are of those energies' mean size. Its low work function can bring the program's warning of density in the vacuum, but 7.5 Å more vacuum moved the energies of NH₃, NH₂ and Br by at most 0.001 eV (0.1% of their binding). Vibrations are taken on a rigid slab, so by the reduced mass the stretch of a bond to one of its N, other than H's, can be a quarter or more too low.", "method": "Plane-wave PAW DFT in our DFT code. rev-vdW-DF2 made the structures and vibrations, from starts that learned potentials proposed, and r²SCAN+rVV10, optB88-vdW and RPBE are single points on those structures. optB88-vdW is close kin to rev-vdW-DF2, so their agreement shows little, and RPBE has no dispersion, so it binds large fragments too weakly. A star marks what is adsorbed. Each fragment is alone in its cell on a clean face, where a film that grows is crowded and rough. Energies are electronic, with no zero-point energy unless they say so. The slab is Hf40N40, with its lowest 40 atoms held, in a cell of 1.03 nm² by 25 Å, with a dipole correction. Its k-mesh is 2×2 shifted for structures and 3×3 for energies, which are extrapolated from a Gaussian smearing of 0.2 eV. Each energy had a search for lower electronic states. rev-vdW-DF2's also tested for a magnet, and the other methods have spin only where it found one. Wavenumbers are with the slab held still, so by the reduced mass the stretch of a bond to one of its atoms is too low, by up to about half where that atom is much the lighter. Reactants and products are each at their lowest found, and apart, from runs that aren't among those timed here. Atoms count as bonded within 1.22 times the sum of their covalent radii plus 0.1 Å, and hollows of different stacking aren't told apart.", "search": "The learned potential PET-MAD began 18 scans and 40 guesses with the bonds half made, and refined the lowest, which it also tried at 24 other places. Another learned potential climbed from 32 copies of the lowest tops. DFT tried 1 of the lowest paths, and a lower one may exist. Moves between sites and conformers are taken to be faster than the step. One calculator jumped between all these structures, which is the likely cause of any warning on its trajectory's energy.", "known_errors": ["Against 15 barriers of small molecules on Ru, Rh, Ir and NiAl, derived from measurements (three are those of functionals that match molecular beams, one of them RPBE), the mean absolute error was 0.41 eV (46% of the mean size) in rev-vdW-DF2, 0.50 (55%) in r²SCAN+rVV10, 0.35 (39%) in optB88-vdW and 0.16 (18%) in RPBE. On average rev-vdW-DF2 put the 7 from the gas 0.56 eV (77%) too low, the 5 splittings on the surface 0.29 eV (31%) too low and the 3 recombinations 0.28 eV (22%) too high. In rev-vdW-DF2, 29 differences between them of over 0.2 eV (0.87 on average) were 58% off, and 86% had the right sign. So rev-vdW-DF2 missed our pass mark (0.2 eV and 25%, with differences under 50% off and 85% right in sign). RPBE met it. Trends between faces are barely tested. No measured case had a halogen, a precursor or a large ligand, or was on Mo or a silicide.", "In all 26 whole reactions that were checked against tabulated enthalpies (of metal halides, carbonyls and RuO₄), all four methods put the way from the gaseous precursor to the film too far uphill, by a mean 1.6 to 1.9 eV a molecule (47% to 57% of the mean size). Their spread doesn't show this error, and how it's shared among the steps is unknown.", "A random 162 steps were searched again on PET-MAD alone, about three times as hard and from another seed. In rev-vdW-DF2 its top was over 0.1 eV lower (about 14% of a typical barrier) in 24, and that much higher in 11. Only 10 of the lower ones were converged saddles that lead to the products, and those were at most 0.5 eV lower.", "As a test of the program alone, VASP made r²SCAN+rVV10 single points on the same structures for 1099 steps of smaller fragments without spin. Its barriers differed from our DFT code's by a mean 0.004 eV (0.6% of their mean size), and by at most 0.03."], "outcome": "On the lowest proposed path DFT couldn't converge this step's saddle, so the barrier is only an estimate, which may be too high or too low. The top is no stationary point: DFT relaxed it with its reacting coordinates held where PET-MAD's path was highest, and with springs on any other bond within the adsorbate that was about to part. Its distances from the slab were held too, as a first relaxation slid away from that point or was otherwise unsound. ", "in_rev-vdW-DF2": {"apart": {"Hf(NH)Br4*": "Hf to 4 Hf and 1 N; Br to 1 Hf (×3); N to 1 Hf", "H*": "H to 1 Hf", "Hf(NH)Br3*": "Hf to 4 Hf and 1 N; Br to 1 Hf (×3); N to 1 Hf"}, "at_the_top": {"bonds_to_the_slab_Å": {"Hf1–N(s)": [2.28], "Hf1–Hf(s)": [3.16, 3.36, 3.38, 3.42], "Br3–Hf(s)": [2.73], "Br4–Hf(s)": [2.72], "Br5–Hf(s)": [2.94], "N6–Hf(s)": [2.1]}, "own_bonds_Å": {"Hf1–Br2": 2.54, "Hf1–Br3": 2.71, "Hf1–Br4": 2.72, "Hf1–N6": 2.0, "N6–H7": 1.02, "Br5–H8": 1.51}, "bader_charge_e": -1.19, "bader_charges_e": {"Hf1": 1.93, "Br2": -0.62, "Br3": -0.65, "Br4": -0.65, "Br5": -0.23, "N6": -1.42, "H7": 0.37, "H8": 0.07}, "work_function_eV": {"clean": 2.87, "with_it": 4.57}, "d_band_centre_of_the_bonded_atoms_when_clean_eV": 1.44, "largest_move_of_a_slab_atom_Å": 0.28, "wavenumbers_cm-1": "78i 13 37 41 52 57 77 80 94 106 135 142 156 167 206 232 239 311 416 480 599 627 1528 3433", "structure_Å": "Hf1 0.00 0.00 2.40; Br2 -0.30 -0.66 4.84; Br3 -2.47 1.08 2.66; Br4 2.39 -1.28 2.66; Br5 -0.15 -4.84 2.83; N6 0.90 1.78 2.22; H7 1.20 2.34 3.02; H8 -0.42 -3.40 2.50; Hf(s) 0.98 1.96 0.14; Hf(s) 2.02 -1.13 -0.04; Hf(s) -2.13 0.95 -0.04; Hf(s) -1.08 -2.13 -0.04; N(s) -0.04 -0.07 0.13; Hf(s) -0.04 -5.14 -0.09"}}, "notes": ["HBr* has no energy, as it relaxed to Br* + H*."], "run_times": ["a search for a fragment's poses with the learned potential PET-MAD (87 atoms): 529 s on 16 vCPUs (AMD EPYC).", "a search for a step's saddles with the learned potential PET-MAD (88 atoms): 1,446 s on 16 vCPUs (AMD EPYC).", "rev-vdW-DF2 search for a saddle and its ends in our DFT code, with the learned potential PET-MAD choosing the steps (88 atoms): 11,689 s on 16 vCPUs (Intel Xeon).", "rev-vdW-DF2 relaxation of a slab in our DFT code (80 atoms): 41 s on 16 vCPUs (AMD EPYC).", "rev-vdW-DF2 single point on a slab in our DFT code, with a search for lower electronic states, 3 runs (80 to 88 atoms): 50 to 641 s each on 16 vCPUs (AMD EPYC, Intel Xeon).", "r²SCAN+rVV10 single point on a slab in our DFT code, with a search for lower electronic states, 2 runs (80 to 88 atoms): 185 to 361 s each on 16 vCPUs (AMD EPYC, Intel Xeon).", "optB88-vdW single point on a slab in our DFT code, with a search for lower electronic states, 2 runs (80 to 88 atoms): 68 to 111 s each on 16 vCPUs (AMD EPYC).", "RPBE single point on a slab in our DFT code, with a search for lower electronic states, 2 runs (80 to 88 atoms): 60 to 70 s each on 16 vCPUs (AMD EPYC).", "searches for saddles and their ends with a learned potential, and not DFT (88 atoms): 23 s on one shared H100.", "rev-vdW-DF2 relaxation of a held top in our DFT code, with the learned potential PET-MAD choosing the steps (88 atoms): 290 s on 16 vCPUs (AMD EPYC).", "rev-vdW-DF2 force constants of an adsorbate by finite differences in our DFT code, 2 runs (88 atoms): 448 to 1,158 s each on 16 vCPUs (Intel Xeon)."]}